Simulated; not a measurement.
{"formula": "LuSeBr", "space_group": "Pmmn", "property": "spin–orbit splittings at the band edges", "method": {"name": "r²SCAN with spin–orbit coupling", "program": "dft", "known_error": "In our tests on 11 semiconductors with no atom heavier than tellurium, r²SCAN's split-off energies were typically 5% under the measured ones (in Carrier and Wei, arXiv:cond-mat/0403409), while its gaps are usually too narrow, and its spin splittings have had only one test against measurement (Sakano et al., arXiv:1205.3005)."}, "notes": ["The bands, and so the gap, were made self-consistent with spin–orbit coupling, with no atom moved.", "The crystal has an inversion, which with time reversal keeps every level twofold, so no band's spins are split.", "The remaining notes are on the crystal's structure and ground state.", "The gap in r²SCAN+rVV10 is typically 20 to 30% too narrow, by our tests."], "caution": "Some of these results are doubtful; see the notes after them.", "structure": {"origin_choice": 2, "cell": {"a": 3.986, "b": 5.524, "c": 7.901}, "sites": [["Lu", "2a", 0.25, 0.25, 0.1399], ["Se", "2b", 0.25, 0.75, 0.109], ["Br", "2b", 0.25, 0.75, 0.6207]], "relaxed_in": "r²SCAN+rVV10", "starting_structure": "a calculated one from the Alexandria database"}, "values": {"r²SCAN_gap_without_the_coupling_eV": 2.6, "r²SCAN_gap_with_the_coupling_eV": 2.5, "valence_top_at": "Γ", "conduction_bottom_at": "Γ", "valence_spin_splitting_meV": 0, "valence_spin_splitting_coefficient_α_eV_Å": 0, "conduction_spin_splitting_meV": 0, "conduction_spin_splitting_coefficient_α_eV_Å": 0}, "ground_state": {"method": "r²SCAN+rVV10", "program": "dft", "energy_above_hull_meV_per_atom": 0, "magnetic_order": "none"}, "notes_on_the_results": {"notes": ["Without the coupling, the valence edge at Γ has three levels within 362 meV. With it, the second pair of levels there lies 202 meV lower than the first, and the third 622 meV lower. The closest fit to one threefold level has a split-off energy of 451 meV. That doesn't count as a value, since levels so far apart may be unrelated, and fit by chance.", "Without the coupling, the conduction edge isn't a threefold level that lies clear of the other bands, so it gets no split-off energy."]}, "run_times": {"this_property": ["r²SCAN single point, 2 runs (6 atoms): 6 s (48 k-points) and 11 s (210 k-points) on 4 vCPUs (Intel Xeon).", "r²SCAN single point with band energies, 3 runs (6 atoms, 48 k-points): from 5 s (bands at 7 k-points) to 19 s (bands at 87 k-points) on 4 vCPUs (Intel Xeon), summing to 30 s.", "r²SCAN+SOC single point with band energies (6 atoms, 48 k-points, with a search for the band edges over many further k-points): 8 s on 16 vCPUs (AMD EPYC).", "Together these used 5.3 vCPU-minutes."]}}